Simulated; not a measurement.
{"formula": "K3FeO2", "space_group": "P4_12_12", "property": "magnetic ordering temperature, exchange couplings and magnons", "method": {"name": "r²SCAN fit to collinear orders' energies, with a classical Monte Carlo", "program": "The DFT code and UppASD 6.0.2", "known_error": "On insulators in our tests, it came within a quarter of the measured ordering temperature for 8 of 17, and was mostly too high."}, "notes": ["The couplings are from the energies of collinear orders, with the relaxed crystal held. 12 runs were made, in cells of up to 48 atoms. The k-meshes have 8 to 16 points.", "The magnons are from linear spin-wave theory without anisotropy.", "The Curie–Weiss temperature is much rougher than an ordering temperature, and can have the wrong sign where couplings compete.", "A coupling's neighbours are the number of such pairs that an atom of its first site has, on average.", "With the same couplings, quantum spins S would have mean-field and Curie–Weiss temperatures (S + 1)/S times as large as these classical ones.", "For Cr, Mn, Fe and Ni, r²SCAN's couplings are about 1.2 to 2.2 times too strong (judging by Alaei et al., arXiv:2504.15764). Classical spins order too low, which partly hides that in the temperature.", "The remaining notes are on the crystal's structure and ground state.", "A real form can lie above another if it is made at high pressure or temperature. DFT can also misrank two forms, as r²SCAN puts rutile above anatase, and hcp Co above bcc.", "r²SCAN can choose the wrong magnetic order, or give one to a crystal that really has none.", "r²SCAN puts the magnetic metals Cr, Fe and Co too low in energy beside many of their compounds, so this crystal's energy above the hull may be too high."], "caution": "Some of these results are doubtful; see the notes after them.", "structure": {"cell": {"a": 6.087, "c": 14.367}, "sites": [["K", "4a", 0.0112, 0.0112, 0], ["K", "8b", 0.0041, 0.4962, 0.625], ["Fe", "4a", 0.5002, 0.5002, 0], ["O", "8b", 0.2053, 0.2064, 0.2477]], "relaxed_in": "r²SCAN", "starting_structure": "a measured one from the Crystallography Open Database"}, "values": {"neel_temperature_K": 9.8, "mean_field_temperature_K": 15, "curie_weiss_temperature_K": -28, "model_keeps_the_order": true, "magnon_bandwidth_meV": 3.1, "fastest_magnon_speed_km_per_s": 1.3, "mean_spins_with_what_they_induce_μB": {"Fe": 3.0}, "chief_couplings": [{"pair": "Fe–Fe", "distance_Å": 5.61, "neighbours": 4, "spins": "opposed", "J_meV": -0.74}, {"pair": "Fe–Fe", "distance_Å": 5.61, "neighbours": 4, "spins": "opposed", "J_meV": -0.65}, {"pair": "Fe–Fe", "distance_Å": 6.09, "neighbours": 4, "spins": "parallel", "J_meV": -0.13}, {"pair": "Fe–Fe", "distance_Å": 7.18, "neighbours": 2, "spins": "parallel", "J_meV": -0.47}, {"pair": "Fe–Fe", "distance_Å": 8.61, "neighbours": 2, "spins": "parallel", "J_meV": -0.14}]}, "ground_state": {"method": "r²SCAN", "program": "dft", "energy_above_hull_meV_per_atom": 36, "magnetic_order": "antiferromagnetic"}, "notes_on_the_results": {"notes": ["They are fitted to E = −Σ J e·e over pairs of unit vectors, so a positive J favours parallel spins. There are 5 couplings, out to 8.6 Å, which take in those of longer bonds. The fit has no separate term for one bond within that reach, at 8.61 Å, so its coupling is either missing or taken in by others. The fit misses the energies by 0.00 meV per spin, where those energies span 5.6 meV per spin.", "All of one atom's couplings add up to: Fe +3.81 meV. In such a sum each counts as positive where it favours this order. In the model, parallel spins lie 5.5 meV per spin above this order, with the structure held.", "In the model this order is stable against every small turn, so no spiral, canting or other order lies lower.", "Couplings that oppose this order cancel 31% of those that favour it. The Monte Carlo's figure is sensitive to errors in that share.", "The remaining notes are on the crystal's structure and ground state.", "Another structure of this formula, one built by analogy with a form of K₃CoO₂, in space group Pnma, lies 11 meV per atom below the crystal.", "Without a U, the gap in r²SCAN of a compound with moments on an open d shell can be several times too narrow."]}, "run_times": {"this_property": ["r²SCAN single point, 4 runs (spin-polarised): from 31 s to 68 s (both of those: 24 atoms, 16 k-points) on 4 vCPUs (AMD EPYC), summing to 3.1 min.", "r²SCAN single point, 8 runs (48 atoms, spin-polarised): from 17 s (8 k-points) to 42 s (12 k-points) on 16 vCPUs, summing to 3.6 min.", "UppASD, classical Heisenberg Monte Carlo temperature scan with the model's ground state and spin waves (4 spins and 32 couplings per cell, supercells of some thousands of spins): 13 s on 16 vCPUs (Intel Xeon).", "Together these used 73 vCPU-minutes."]}}